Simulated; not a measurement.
{"formula": "HfO2", "space_group": "Pnma", "property": "point defect", "of": {"defect": "F on O's site", "site": ["O", "4c", 0.4775, 0.25, 0.8404]}, "method": {"name": "r²SCAN supercell at one k-point, searched from several starting structures in PBEsol, relaxed in VASP, given its energies by single points in our DFT code, corrected for its size, and set against HSE06's band edges", "program": "VASP 6.6.1 for the supercells' structures, with our DFT code for their energies, our DFT code for the band edges and the permittivity, and pydefect 0.10.1 for the correction", "known_error": "Twenty donors' levels were 0.15 eV from measured ones on average, but the seven deeper than 0.1 eV were 0.4 off and the worst 1.4; formation energies were 0.5 eV off for Schottky and Frenkel pairs, nearly all in halides, and a like calculation of neutral oxygen vacancies was 0.8 eV off. All those tests but the oxygen vacancies' had VASP's energies for the supercells, and not our DFT code's. The cells weren't relaxed again in our DFT code, which would usually change the energies only slightly."}, "notes": ["Charges from +1 to −1 were calculated, in a supercell of 96 atoms whose images lie 10.8 Å apart. There, at one mean-value k-point, away from Γ, VASP relaxed eleven defect structures with PBEsol, and then, with r²SCAN, the best at each charge that the defect held. A relaxation stops, often at its first step in the second functional, once it is predicted to gain under 4 meV more in the first or 8 meV in the second, and that gain is counted. One that runs out of steps may have up to 50 meV left. The size correction (after Kumagai and Oba) uses a static permittivity of 25 to 27 by axis. Of two sites it is on the one that is lowest at a charge of +1, by 0.34 eV in PBEsol. Its other charges were started only there, and on another site its levels may differ.", "The remaining notes are on the crystal's structure and ground state.", "The gap in r²SCAN is typically 20 to 30% too narrow, by our tests."], "caution": "Some of these results are doubtful; see the notes after them.", "structure": {"cell": {"a": 5.541, "b": 3.317, "c": 6.468}, "sites": [["Hf", "4c", 0.2479, 0.25, 0.109], ["O", "4c", 0.3602, 0.25, 0.4244], ["O", "4c", 0.4775, 0.25, 0.8404]], "relaxed_in": "r²SCAN", "starting_structure": "a calculated one from the Materials Project"}, "values": {"host_band_gap_eV": 4.98, "stable_charges": [1, 0], "further_charges_may_be_stable": true, "transition_levels": [{"charges": "+1/0", "above_valence_band_eV": 4.96, "below_conduction_band_eV": 0.02, "kind": "shallow donor"}], "formation_energy_with_fermi_level_at_valence_band_top_eV": {"+1": -3.88, "0": 1.08}, "formation_energy_with_fermi_level_in_mid_gap_eV": -1.39, "growth_for_these_energies": {"favours_the_defect": "most", "chemical_potentials_from_elements_at_0_K_eV": {"F": -5.06, "O": -5.47}, "in_equilibrium_with": ["solid HfF₄ from the Materials Project", "solid Hf₃O (structure by analogy)"]}}, "ground_state": {"method": "r²SCAN", "program": "our DFT code", "energy_above_hull_meV_per_atom": 116, "magnetic_order": "none"}, "notes_on_the_results": {"notes": ["Aligned by the mean electrostatic potential, HSE06's valence-band top lies 0.70 eV below r²SCAN's, and its conduction-band bottom 0.35 eV above r²SCAN's, whose gap is 3.93 eV with the supercell's settings. These values leave out spin–orbit coupling, which narrows the ground state's gap by 0.05 eV. Unless it is said below, a deep level stays put while those edges move, so its depth changes by that edge's shift.", "The formation energies and levels are from single points in our DFT code with r²SCAN, at the same k-point, on the structures that VASP relaxed: the perfect cell's and the defect's at a charge of +1. The elements' energies are our DFT code's too, as the chemical potentials are. The structures, the spins, the orbitals that decide which states count and the band masses are VASP's. So are r²SCAN's own gap and band edges above.", "The level (+1/0) is shallow: no deeper state of its electron was found by a search that began in PBEsol, and a hydrogen-like model with a calculated band mass of 0.91 free-electron masses binds it by roughly 0.018 eV.", "At a charge of +1, it has 5 Hf at 2.28 to 2.67 Å and 7 O at 2.50 to 2.59 Å, where O had 5 Hf at 2.15 to 2.56 Å and 7 O at 2.55 to 2.66 Å.", "At a charge of −1 the extra electrons spread widely from each of the search's usual starting structures that settled in PBEsol, whose conduction band lies too low. So four distorted starting structures were relaxed again at a k-point where that band lies 0.36 eV higher. None gave a settled structure with those electrons localised in the gap. A DX centre isn't ruled out.", "F₂ and O₂ are taken as no richer than at 1000 K and 1 bar, and all else is at 0 K. With the Fermi level less than 3.88 eV above the valence-band top its energy is below zero, so it would form until it had pushed the Fermi level back.", "Only the nearest neighbours are listed, so longer bonds may be left out. HSE06 often makes so wide a gap too narrow, by a few tenths of an eV or, in the widest, by over 2 eV, so levels may lie further from one edge or both than is given, and one just inside the true gap may be missed. The edges' error also passes into the formation energies of charged states, and of those with a shallow or localised carrier.", "The remaining notes are on the crystal's structure and ground state.", "The crystal lies 116 meV per atom above another structure of this formula, a measured one (COD 1528988) in space group P2_1/c."]}, "run_times": {"this_property": ["Our DFT code, r²SCAN single point (12 atoms, 72 k-points): 4 s on 4 vCPUs (Intel Xeon 6975P-C).", "Our DFT code, HSE06 single point (12 atoms, 54 k-points): 21 s on 16 vCPUs (AMD EPYC).", "Our DFT code, r²SCAN single point with band energies (12 atoms, 250 k-points, bands at 4 k-points): 8 s on 4 vCPUs (AMD EPYC 9R45).", "Our DFT code, r²SCAN DFPT Γ-point phonons, permittivity and Born charges with their ground state (12 atoms, 72 k-points, further k-points of its own for the field's response): 21 s on 16 vCPUs (AMD EPYC).", "pydefect, finite-size charge corrections, 12 runs: 2 to 3 s each on 4 vCPUs, summing to 28 s.", "Our DFT code, r²SCAN single point, 2 runs (96 atoms, 1 k-point): 51 s (charged cell) and 70 s on 4 vCPUs (Intel Xeon).", "Its runs, timed or not, include those on the perfect crystal, and any on an element, but not those behind its hull of competing phases."]}}